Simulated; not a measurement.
{"formula": "MgVSiO5", "space_group": "Cc", "property": "electric field gradients and quadrupole couplings", "method": {"name": "r²SCAN+U (U = 1 eV on V)", "program": "dft", "known_error": "In our tests on 74 crystals, none a known magnet or with a U, 83 quadrupole couplings lay typically 10% from the measured ones, but small ones can be far off, and in four salts with nearly degenerate d orbitals Fe's Mössbauer splittings were mostly 1.6 to 3 times too large."}, "notes": ["The gradients are for atoms at rest. Vzz is the tensor's principal value of largest size. A coupling is the size of eQVzz/h, for the isotope's tabulated quadrupole moment Q (Stone, IAEA, INDC(NDS)-0833, 2021). A site's number counts its element's sites in the structure's order.", "The gradients are those of the magnetic state, whose order, uneven filling of the orbitals or slight distortion can give a site a gradient or an asymmetry that the structure's symmetry forbids. Where it makes a site's atoms differ, the largest is given. An NQR line leaves out the hyperfine field of that order, which would split it.", "The remaining notes are on the crystal's structure and ground state.", "r²SCAN+U can choose the wrong magnetic order, or give one to a crystal that really has none.", "A U can give moments to a compound with one d electron that really has none, as it does the metal SrVO₃, and VO₂, whose ions really pair."], "caution": "Some of these results are doubtful; see the notes after them.", "structure": {"cell": {"a": 6.04, "b": 8.454, "c": 7.012, "beta": 112.55}, "sites": [["Mg", "4a", 0, 0.1711, 0], ["V", "4a", 0.0109, 0.4819, 0.3189], ["Si", "4a", 0.0126, 0.1903, 0.5923], ["O", "4a", 0.0037, 0.4148, 0.0903], ["O", "4a", 0.1538, 0.3015, 0.4869], ["O", "4a", 0.1954, 0.0948, 0.7919], ["O", "4a", 0.347, 0.442, 0.9335], ["O", "4a", 0.3664, 0.1985, 0.2003]], "relaxed_in": "r²SCAN+U (U = 1 eV on V)", "starting_structure": "a calculated one from the Alexandria database"}, "values": {"sites": {"Mg": {"Vzz_1e21_V_per_m2": 1.9, "asymmetry": 0.49, "isotope": "25Mg", "quadrupole_coupling_size_MHz": 9.14, "highest_NQR_line_MHz": 2.63}, "V": {"Vzz_1e21_V_per_m2": 5.8, "asymmetry": 0.44, "Vzz_axis": "towards a neighbouring O", "isotope": "51V", "quadrupole_coupling_size_MHz": 7.29, "highest_NQR_line_MHz": 1.53}, "Si": {"Vzz_1e21_V_per_m2": 1.55, "asymmetry": 0.39}, "O1": {"Vzz_1e21_V_per_m2": 1.25, "asymmetry": 0.87, "isotope": "17O", "quadrupole_coupling_size_MHz": 0.776, "highest_NQR_line_MHz": 0.21}, "O2": {"Vzz_1e21_V_per_m2": 5.45, "asymmetry": 0.72, "isotope": "17O", "quadrupole_coupling_size_MHz": 3.37, "highest_NQR_line_MHz": 0.935}, "O3": {"Vzz_1e21_V_per_m2": -5.24, "asymmetry": 0.86, "isotope": "17O", "quadrupole_coupling_size_MHz": 3.24, "highest_NQR_line_MHz": 0.877}, "O4": {"Vzz_1e21_V_per_m2": 6.06, "asymmetry": 0.83, "isotope": "17O", "quadrupole_coupling_size_MHz": 3.75, "highest_NQR_line_MHz": 1.02}, "O5": {"Vzz_1e21_V_per_m2": 4.68, "asymmetry": 0.47, "isotope": "17O", "quadrupole_coupling_size_MHz": 2.9, "highest_NQR_line_MHz": 0.837}}}, "ground_state": {"method": "r²SCAN+U", "program": "dft", "energy_above_hull_meV_per_atom": 56, "magnetic_order": "ferromagnetic", "kind_of_order_is_decided_in_this_method": false}, "notes_on_the_results": {"notes": ["By Löwdin's projections, V's d orbitals hold 3.15 electrons, and dxy + dx²−y² − (dxz + dyz)/2 − dz² is +0.50, with z along the axis of Vzz. These counts move charge from anions to cations, so they compare only between sites with like neighbours, and to about 0.03 electron. A positive imbalance makes Vzz more positive, but uneven p orbitals, which aren't counted, often outweigh it.", "Where the asymmetry is near 1, Vzz's sign and axis say little.", "The remaining notes are on the crystal's structure and ground state.", "The crystal's relaxation moved far from the starting structure.", "Another structure of this formula, one from the Materials Project in space group P1, lies 10 meV per atom below the crystal.", "The magnetic order is undecided, since the lowest states are too close to rank with confidence.", "The gap depends on the order: in r²SCAN+U and on the same k-points, another state, with opposed spins and no net moment, has a gap that is 0.19 eV wider.", "The electrons with a U may settle in several states, and this is the lowest that a search found in this cell."]}, "run_times": {"this_property": ["r²SCAN+U single point with electric field gradients (16 atoms, 360 k-points, spin-polarised): 69 s on 16 vCPUs (AMD EPYC).", "r²SCAN+U single point (16 atoms, 360 k-points, spin-polarised): 40 s on 16 vCPUs (AMD EPYC).", "Together these used 29 vCPU-minutes."]}}